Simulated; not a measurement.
{"material": "amorphous Si₅Se₉₅", "nominal_atomic_percent": {"Se": 95.0, "Si": 5.0}, "how_its_cells_were_made": "A learned potential (a NEP) cooled 6 melts of about 100 atoms (starting temperature 1200 K) at 0.7 K/ps, under 0.3 GPa, and another, PET-MAD, annealed them. VASP, in r²SCAN+rVV10 without spin, then relaxed each glass's atoms and volume at 0 K. The melts were cooled under a load, which was chosen to bring six trial glasses near their measured densities. So fast a quench leaves more disorder than a real glass has, and the composition may really crystallise or unmix.", "cells": 6, "density": {"method": "The volume that VASP's r²SCAN+rVV10 gave after the learned potential's quench.", "known_error": "It was about 4% under the measured density in 32 chalcogenide glasses and films.", "g_per_cm3": 4.1}, "thermal_conductivity": {"method": "Calculated by the harmonic theory of Allen and Feldman, in r²SCAN+rVV10 without spin, by our plane-wave PAW DFT code. That relaxed each cell's atoms again at its volume, to 0.003 eV/Å, and found its force constants by perturbation theory, at 300 eV and Γ. They were interpolated to 4×4×4 wavevectors, with the long-ranged forces of the Born charges. A mode's diffusivity sums its couplings to the others by the heat flux, and we gave that sum's delta function a Gaussian's standard deviation of 0.35 to 0.37 meV, which is four spacings of the lower half of the modes. The modes have Bose–Einstein statistics, and the structure is frozen at every temperature. Anharmonicity, the long free paths of sound waves, any electrons' heat and a film's interfaces are left out.", "known_error": "It usually reads low, and it failed its check on changes. For about 35 chalcogenide glasses and films at room temperature, it gave a median of about 0.75 of the measured value, and 0.6 to 1.15 for eight in ten. Most bulk selenides read about 0.7, as did Ge₂Sb₂Te₅, the best-measured film, while one laboratory's films and two Te-rich glasses mostly read high. It followed the changes among bulk Ge–Ga–Se glasses, but among like tellurides it did worse than assuming none. Other temperatures are unchecked, and many such glasses soften or crystallise below 600 K.", "numerical_tests": "In tests on about ten chalcogenide cells, another k-point moved the value at 300 K by up to 4%, and the recommended 500 eV by about 1% at most. Leaving out the Born charges' forces lowered it by 2 to 6%. VASP's force constants, with our own sum, gave 7% more in one cell. Twice the atoms moved GeSe₂'s by −1 ± 3%.", "at_300_k_w_per_m_k": 0.131, "its_standard_error_over_the_cells": 0.003, "by_cell_at_300_k_w_per_m_k": {"1": 0.127, "2": 0.12, "3": 0.135, "4": 0.133, "5": 0.137, "6": 0.136}, "thermal_diffusivity_at_300_k_mm2_per_s": 0.104, "by_temperature_w_per_m_k": {"100 K": 0.122, "150 K": 0.127, "200 K": 0.129, "250 K": 0.131, "300 K": 0.131, "400 K": 0.132, "500 K": 0.132, "600 K": 0.132}}, "minimum_thermal_conductivity": {"method": "Cahill and Pohl's formula, for comparison, with the speeds of sound from Voigt's averages of VASP's r²SCAN+rVV10 elastic constants. For those a learned potential proposed how the ions follow a strain.", "known_error": "It reads high. For about 35 chalcogenides, the value at 300 K was a median 1.3 times the measured one, and 1.1 to 2.1 for eight in ten. Such cells' Young's moduli average about 14% under the measured ones, so the speeds are probably a little low.", "longitudinal_and_transverse_speeds_km_per_s": [1.97, 1.04], "at_300_k_w_per_m_k": 0.23, "at_high_temperature_w_per_m_k": 0.23}, "thermodynamics": {"method": "Our harmonic sums over the same r²SCAN+rVV10 modes of our DFT code, at constant volume.", "known_error": "They weren't checked against measurements. They leave out anharmonicity, expansion, the glass transition and the configurational entropy.", "heat_capacity_j_per_g_k": {"100 K": 0.23, "150 K": 0.27, "200 K": 0.29, "250 K": 0.302, "300 K": 0.309, "400 K": 0.316, "500 K": 0.32, "600 K": 0.322}, "vibrational_entropy_at_300_k_j_per_k_and_mole_of_atoms": 43.6, "zero_point_energy_mev_per_atom": 26.3}, "vibrations": {"method": "Our sums over the same harmonic r²SCAN+rVV10 modes and Allen–Feldman diffusivities of our DFT code, with the cells pooled. A participation ratio is 1 where all atoms share a mode's energy equally.", "known_error": "They weren't checked against measurements. In four cells of various glasses, VASP's wavenumbers agreed within about 5 cm⁻¹ (root mean square). So small a cell describes the lowest band poorly, and overstates a localised mode's participation ratio.", "columns": ["per cent of the modes", "their mean diffusivity in mm²/s", "per cent of the conductivity at 300 K", "their mean participation ratio at Γ", "per cent of the infrared intensity at Γ, by the Born charges of every cell"], "by_wavenumber_per_cm": {"0 to 50": [22.6, 0.242, 55.8, 0.48, 1.6], "50 to 100": [24.3, 0.124, 30.4, 0.42, 5.9], "100 to 150": [17.4, 0.053, 9.2, 0.27, 5.7], "150 to 200": [1.1, 0.003, 0.0, 0.07, 0.9], "200 to 250": [15.6, 0.019, 2.7, 0.14, 12.9], "250 to 300": [14.0, 0.012, 1.5, 0.12, 7.8], "300 to 350": [0.4, 0.0, 0.0, 0.03, 1.0], "350 to 400": [1.3, 0.011, 0.1, 0.03, 22.0], "400 to 450": [2.1, 0.014, 0.2, 0.03, 35.8], "450 to 500": [1.2, 0.002, 0.0, 0.03, 6.4], "500 to 550": [0.1, 0.0, 0.0, 0.03, 0.0]}}, "dielectric_response": {"method": "Perturbation theory in r²SCAN+rVV10 by our DFT code, on one shifted k-point, with the ions' part from the harmonic modes at Γ. One soft mode can dominate that part in a cell, so these are medians over every cell.", "known_error": "These weren't checked against measurements, and defect levels in a quenched cell's gap can inflate them. In 99 chalcogenide cells the electronic constant was a median 6% above that of a method in VASP, and the static one 9%. In cells 2 and 4, the program warned that the k-points may be too few for this response.", "electronic_dielectric_constant": 7.01, "static_dielectric_constant": 8.46, "mean_born_charges_e": {"Se": -0.12, "Si": 2.32}}, "run_times": ["r²SCAN+rVV10 relaxation, perturbation theory with a field and Allen–Feldman sums in our DFT code, 6 runs (100 atoms): 1,014 to 1,321 s each on 16 vCPUs (AMD EPYC)."]}